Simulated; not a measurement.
{"formula": "Cr5B2P", "space_group": "I4/mcm", "property": "vacancy", "of": {"defect": "Cr vacancy", "site": ["Cr", "16l", 0.171, 0.671, 0.138], "charge": 0}, "method": {"name": "r²SCAN supercell, relaxed in a fixed cell", "program": "dft", "known_error": "In 25 pure metals the vacancy's energy was 0.3 eV from the measured one on average and up to 1.1 eV off; no alloy or metallic compound was checked, and of magnetic compounds only two oxides, whose O vacancies were 0.3 and 0.9 eV too high."}, "notes": ["It is in a ferrimagnetic supercell of 80 atoms that repeats every 10.2 Å.", "An element's sites are numbered in the order in which the structure lists them.", "The remaining notes are on the crystal's structure and ground state.", "r²SCAN puts the magnetic metals Cr, Fe and Co too low in energy beside many of their compounds, so one that has been made can seem unstable, most of all where that element is among its competing phases.", "r²SCAN can give a metal moments that are too large, or that the real one lacks, and can choose the wrong order."], "caution": "Some of these results are doubtful; see the notes after them.", "values": {"formation_energy_with_its_atom_put_in_its_element_eV": 1.52, "the_same_with_no_atom_moved_eV": 1.73, "element_as": "antiferromagnetic bcc Cr (space group Im-3m)", "change_of_net_moment_muB": -3.0}, "structure": {"cell": {"a": 5.594, "c": 10.284}, "sites": [["Cr", "4c", 0, 0, 0], ["Cr", "16l", 0.171, 0.671, 0.138], ["B", "8h", 0.3835, 0.8835, 0], ["P", "4a", 0, 0, 0.25]], "relaxed_in": "r²SCAN", "starting_structure": "a calculated one from the Materials Project"}, "ground_state": {"method": "r²SCAN", "program": "dft", "energy_above_hull_meV_per_atom": 11, "magnetic_order": "ferrimagnetic", "kind_of_order_is_decided_in_this_method": false}, "notes_on_the_results": {"notes": ["Of the sites that DFT relaxed, the cheapest is Cr2.", "Relaxing moves the nearest atoms: 3 B by 0.03 Å inwards on average; 2 P by 0.11 Å inwards; 2 Cr by 0.03 Å inwards.", "A learned potential (PET-OMat) gave DFT its first guesses, and found no other low minimum by pushing the atoms around this vacancy. Also relaxed: Cr1, 0.43 eV higher (its largest move is Cr's 0.06 Å). That comparison is only on the relaxation's coarser k-points.", "The crystal lies above a mixture that has elemental Cr, so Cr's chemical potential in it may be above the element's, which would raise the energy by as much.", "The remaining notes are on the crystal's structure and ground state.", "The magnetic order is undecided, since the lowest states are too close to rank with confidence."]}, "run_times": {"this_property": ["The learned potential PET-OMat, relaxations of a supercell with a vacancy (79 atoms, 2 defect positions): 31 s on 16 vCPUs (Intel Xeon).", "r²SCAN relaxation in a fixed cell, 3 runs (3×3×3 k-mesh, spin-polarised, 5 steps): from 77 s to 4.3 min (both of those: 79 atoms) on 16 vCPUs (AMD EPYC), summing to 9.5 min.", "r²SCAN single point, 4 runs (spin-polarised): from 42 s (79 atoms, 3×3×3 k-mesh) to 14 min (79 atoms, 192 k-points) on 16 vCPUs (AMD EPYC), summing to 20 min.", "r²SCAN single point (16 atoms, 135 k-points, spin-polarised): 17 s on 4 vCPUs (AMD EPYC).", "Together these used 7.9 vCPU-hours.", "Its runs, timed or not, include those on the perfect crystal, but not any shared ones behind its element's energy."]}}